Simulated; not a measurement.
{"formula": "MnPd6Sn", "space_group": "P4/mmm", "property": "electric field gradients and quadrupole couplings", "method": {"name": "r²SCAN", "program": "our DFT code", "known_error": "In our tests on 74 crystals, none a known magnet or with a U, 83 quadrupole couplings lay typically 10% from the measured ones, but small ones can be far off, and in four salts with nearly degenerate d orbitals Fe's Mössbauer splittings were mostly 1.6 to 3 times too large."}, "notes": ["The gradients are for atoms at rest. Vzz is the tensor's principal value of largest size. A coupling is the size of eQVzz/h, for the isotope's tabulated quadrupole moment Q (Stone, IAEA, INDC(NDS)-0833, 2021). A site's number counts its element's sites in the structure's order.", "Spin–orbit coupling is left out, which can move the gradients at and beside Sn. In our tests it moved some heavy elements' by next to nothing, and Bi's in Bi₂Se₃ by over half.", "The gradients are those of the magnetic state, whose order, uneven filling of the orbitals or slight distortion can give a site a gradient or an asymmetry that the structure's symmetry forbids. Where it makes a site's atoms differ, the largest is given. An NQR line leaves out the hyperfine field of that order, which would split it.", "The remaining notes are on the crystal's structure and ground state.", "r²SCAN can give a metal moments that are too large, or that the real one lacks, and can choose the wrong order."], "caution": "Some of these results are doubtful; see the notes after them.", "values": {"sites": {"Mn": {"Vzz_1e21_V_per_m2": 0.19, "asymmetry": 0.0, "Vzz_axis": "along c", "isotope": "55Mn", "quadrupole_coupling_size_MHz": 1.52, "highest_NQR_line_MHz": 0.455}, "Pd1": {"Vzz_1e21_V_per_m2": -2.57, "asymmetry": 0.0, "isotope": "105Pd", "quadrupole_coupling_size_MHz": 41.1, "highest_NQR_line_MHz": 12.3}, "Pd2": {"Vzz_1e21_V_per_m2": -5.93, "asymmetry": 0.0, "isotope": "105Pd", "quadrupole_coupling_size_MHz": 94.6, "highest_NQR_line_MHz": 28.4}, "Pd3": {"Vzz_1e21_V_per_m2": -5.2, "asymmetry": 0.16, "isotope": "105Pd", "quadrupole_coupling_size_MHz": 83.1, "highest_NQR_line_MHz": 24.8}, "Sn": {"Vzz_1e21_V_per_m2": -0.95, "asymmetry": 0.0}}}, "structure": {"cell": {"a": 3.976, "c": 7.812}, "sites": [["Mn", "1a", 0, 0, 0], ["Pd", "1c", 0.5, 0.5, 0], ["Pd", "1d", 0.5, 0.5, 0.5], ["Pd", "4i", 0, 0.5, 0.2451], ["Sn", "1b", 0, 0, 0.5]], "relaxed_in": "r²SCAN", "starting_structure": "a calculated one from the Alexandria database"}, "ground_state": {"method": "r²SCAN", "program": "our DFT code", "energy_above_hull_meV_per_atom": 13, "magnetic_order": "ferromagnetic"}, "notes_on_the_results": {"notes": ["By Löwdin's projections, Mn's d orbitals hold 5.41 electrons, and dxy + dx²−y² − (dxz + dyz)/2 − dz² is −0.01, with z along the axis of Vzz. These counts move charge from anions to cations, so they compare only between sites with like neighbours, and to about 0.03 electron. A positive imbalance makes Vzz more positive, but uneven p orbitals, which aren't counted, often outweigh it.", "The gradient at Pd1, Pd2 and Pd3 is what is left of large parts that cancel. In our repeats of gradients over 0.3 × 10²¹ V/m² that passed our other checks, our DFT code's and VASP's sizes differed by over a quarter at 3 of 36 sites of Pd and 12 of 55 of Pt.", "At Pd1, Pd2, Pd3 and Sn, a coarser mesh of k-points may change the gradient by up to a quarter, or by 0.04 × 10²¹ V/m² where it is small."]}, "run_times": {"this_property": ["Our DFT code, r²SCAN single point with electric field gradients, 2 runs (8 atoms, spin-polarised): 31 s (1,536 k-points) and 73 s (3,150 k-points) on 16 vCPUs.", "Our DFT code, r²SCAN single point (8 atoms, 784 k-points, spin-polarised): 85 s on 4 vCPUs (AMD EPYC).", "Together these used 33 vCPU-minutes."]}}